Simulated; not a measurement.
{"formula": "NiCr(PO4)2", "space_group": "P2_1/m", "property": "refractive index and optical absorption", "method": {"name": "r²SCAN+U by independent particles, moved to HSE06's gap, without excitons, local fields, phonons or spin–orbit coupling", "program": "dft", "known_error": "We have no test on magnets, and in our tests on 54 other crystals with direct gaps over 1.2 eV, it missed the refractive index measured below the gap by 3% on average."}, "notes": ["HSE06 can hold up moments and open a false gap in a compound that is really a metal, as many with one d electron or a mixed valence are.", "The onsets share the error of HSE06's gap. In our tests on 44 magnetic insulators of 3d metals, HSE06 missed the measured gap, mostly an edge of absorption, by 0.7 eV on average, and was usually too wide.", "The remaining notes are on the crystal's structure and ground state.", "In our tests on oxides, the gap in r²SCAN with a U missed measured ones by 0.5 eV on average, and was about as often too wide as too narrow.", "r²SCAN+U can choose the wrong magnetic order, or give one to a crystal that really has none."], "caution": "Some of these results are doubtful; see the notes after them.", "values": {"refractive_index_at_long_wavelengths": 2.18, "electronic_permittivity": 4.75, "refractive_index_at_589_nm": 2.67, "refractive_index_at_589_nm_by_polarisation": {"at 6° from a": 2.04, "along b": 1.97, "nearly perpendicular to the ab plane": 3.72}, "birefringence_at_long_wavelengths": 0.496, "birefringence_at_589_nm": 1.759, "abbe_number": null, "onset_of_direct_absorption_at_1_per_μm_eV": 1.7, "onset_above_band_gap_eV": 0.01, "onset_of_direct_absorption_at_10_per_μm_eV": 1.93, "direct_absorption_at_589_nm_per_μm": 23, "efficiency_of_an_ideal_solar_cell_0.5_μm_thick_by_direct_absorption_percent": 28.7}, "structure": {"cell": {"a": 4.744, "b": 5.689, "c": 9.749, "beta": 88.81}, "sites": [["Ni", "2e", 0.048, 0.25, 0.2319], ["Cr", "2e", 0.4677, 0.25, 0.7288], ["P", "2e", 0.5845, 0.25, 0.4078], ["P", "2e", 0.8813, 0.25, 0.9061], ["O", "2e", 0.1949, 0.25, 0.8676], ["O", "2e", 0.2708, 0.25, 0.3975], ["O", "2e", 0.6565, 0.25, 0.5627], ["O", "2e", 0.8383, 0.25, 0.0574], ["O", "4f", 0.2765, 0.5447, 0.1692], ["O", "4f", 0.2655, 0.5374, 0.6642]], "relaxed_in": "r²SCAN+U (U = 2.4 eV on Ni and 1 eV on Cr)", "starting_structure": "a calculated one from the Materials Project"}, "ground_state": {"method": "r²SCAN+U", "program": "dft", "energy_above_hull_meV_per_atom": 66, "magnetic_order": "antiferromagnetic"}, "notes_on_the_results": {"notes": ["Every transition is moved up by 1.32 eV, which makes the least direct gap 1.70 eV, as in HSE06. That is also its band gap, to within 0.02 eV.", "The transition across r²SCAN+U's least direct gap is weak: its Kane energy 2|p|²/m is 0.03 eV, as a mean over polarisations. No transition at that point up to 3.0 eV higher has a mean Kane energy of 1 eV.", "Some polarisation reaches 1 per μm at 1.70 eV, and at 1.83 eV all of them do, a spread of 0.13 eV.", "Up to 9 eV, the mean ε₂, smoothed, has peaks of 5.6 at 2.2 eV and 2.4 at 6.5 eV.", "Light of 589 nm lies above the direct gap, so the index there is the real part of a complex one, which we haven't tested and which can change fast with the wavelength. The mean index doesn't rise from 656 nm to 486, where it is 2.90 and 1.34, so it has no Abbe number.", "Sunlight (AM1.5G) offers 22.7 mA/cm² above the band gap of 1.69 eV, of which a film 500 nm thick on a mirror, with no reflection at its front, absorbs 22.4. With only the radiative loss of a perfect absorber with that gap, a film's efficiency would be 28.7%. That is as uncertain as the absorption near the edge.", "The shift exceeds the gap that it corrects, so the strength of the absorption near the edge is uncertain. Where that absorption is strong, the index is uncertain too, even at long wavelengths. In a magnet one shift for all transitions is crude, and those within an ion's own shell, which colour many such crystals, are missing. Its magnetic order, with its orbitals, has less symmetry than the given structure, and so adds to any difference between polarisations. Domains, or warmth, would average that part out.", "The remaining notes are on the crystal's structure and ground state.", "In its magnetic order, a distortion shifts atoms by up to 0.04 Å, which is averaged out in the structure that is given."]}, "run_times": {"this_property": ["HSE06 single point (48 atoms, 20 k-points, spin-polarised): 11 min on 32 vCPUs (AMD EPYC).", "r²SCAN+U single point with independent-particle optics, 2 runs (48 atoms, 72 k-points, spin-polarised): 2.8 min (1 k-point for the optics, 94 empty bands) and 2.2 h (163 empty bands) on 16 vCPUs (AMD EPYC).", "Together these used 43 vCPU-hours."]}}